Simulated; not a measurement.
{"formula": "LaSn2Sb2", "space_group": "Cmcm", "property": "plasma frequency and Fermi velocity", "method": {"name": "r²SCAN+rVV10", "program": "The DFT code and BoltzTraP2 26.3.1", "known_error": "In our tests on 28 metals, its plasma frequencies missed the measured ones by 13% in the median and were mostly too high, most of all in the magnets Fe and FeSn, at 1.7 and 2.6 times the measured."}, "notes": ["BoltzTraP2 interpolated the bands from 6408 irreducible k-points. The sums over the Fermi surface are at 300 K, without spin–orbit coupling. The plasma frequency is Drude's, unscreened. All electrons are taken to have one mean free path λ, which isn't calculated. Correlations that make electrons heavier are left out."], "structure": {"cell": {"a": 4.301, "b": 30.576, "c": 4.493}, "sites": [["La", "4c", 0, 0.1659, 0.25], ["Sn", "4c", 0, 0.5343, 0.25], ["Sn", "4c", 0, 0.939, 0.25], ["Sb", "4c", 0, 0.3662, 0.25], ["Sb", "4c", 0, 0.7506, 0.25]], "relaxed_in": "r²SCAN+rVV10", "starting_structure": "a calculated one from the Alexandria database"}, "values": {"plasma_frequency_eV": 3.88, "rms_fermi_velocity_1e5_m_per_s": 7.34, "resistivity_times_mean_free_path_1e-16_ohm_m2": 26.8, "lowest_plasma_frequency_eV": 1.42, "highest_plasma_frequency_eV": 4.86, "resistivity_times_mean_free_path_along_best_axis_1e-16_ohm_m2": 17.9, "resistivity_times_mean_free_path_along_worst_axis_1e-16_ohm_m2": 125}, "ground_state": {"method": "r²SCAN+rVV10", "program": "dft", "energy_above_hull_meV_per_atom": 87, "magnetic_order": "none"}, "notes_on_the_results": {"notes": ["The plasma frequency is 4.86 eV along a, 4.41 along c and 1.42 along b, with a root mean square of 3.88. On their own k-mesh, these sums have 0.32 states per eV and atom at the Fermi level.", "The resistivity times λ is 17.9 × 10⁻¹⁶ Ω m² along a, 20.8 along c and 125 along b, with a harmonic mean of 26.8."]}, "run_times": {"this_property": ["r²SCAN+rVV10 single point with band energies, 14 runs (10 atoms, 243 k-points): from 11 s (bands at 85 k-points) to 80 s (bands at 2,136 k-points) on 16 vCPUs (AMD EPYC), summing to 8.6 min.", "BoltzTraP2, band interpolation and Boltzmann transport, 5 runs (10 atoms): from 3 s (7 bands, 85 irreducible k-points) to 28 s (6 bands, 2,397 irreducible k-points) on 4 vCPUs (AMD EPYC), summing to 43 s.", "BoltzTraP2, band interpolation and Boltzmann transport (10 atoms, 7 bands, 6,408 irreducible k-points): 2.8 min on 32 vCPUs (AMD EPYC).", "Together these used 3.8 vCPU-hours."]}}